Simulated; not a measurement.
{"film": "amorphous In–Zn oxide (In:Zn = 5:1)", "defect": "one added H", "method": "Plane-wave PAW DFT in VASP 6.6.1, with the potentials In_d, Ga_d_GW, Zn, O and H, at 450 eV, in a periodic amorphous cell of about 72 metal atoms, made self-consistent at the one k-point (¼, ¼, ¼). Each run begins with a rough one in PBEsol, which in a charged cell gives a BRMIX warning, as it starts from neutral atoms. Every run is a single point at a structure that r²SCAN relaxed in our DFT code, in a cell that a learned potential had quenched. A defect's structure is a minimum from a search about one site. It needn't be the lowest there, nor its charge the stable one. The cell has one defect for about 100 O, and a uniform background cancels any charge. Its O are matched to the perfect film's by the least movement, which also names any vacant site, and a distance from the defect is from the nearest of that site and its H. r²SCAN and LAK are meta-GGAs, and HSE06 is a screened hybrid. A quadrupole coupling, as NMR sees it, is C_Q = eQV_zz/h, where V_zz is the largest principal value in size of the electric field gradient at the nucleus, with the atoms at rest and no spin. η is that tensor's asymmetry, from 0 to 1, and near 1 the sign of C_Q means little. Q is 2.85783 for ²H, −25.58 for ¹⁷O, 772 for ¹¹⁵In, 107 for ⁷¹Ga and 122 for ⁶⁷Zn, in mb (Pyykkö, Mol. Phys. 116, 1328, 2018), the last good to 8%. The cores are frozen, so their polarisation is left out. The atoms described are any H, any hydroxyl's O, the nearest metal to any H on metal and, where electrons are trapped, the nearby metal or pair of metals whose spheres gain most s electrons in r²SCAN. Beside an H, those must also match the metals that hold the electrons in our DFT code. If that leaves no O or no metal, the most changed one is added, which is that within 4 Å whose 1s level the defect moves most, up or down. In, Ga and Zn count as bonded to O within 2.65, 2.35 and 2.5 Å, and to H within 2.45, 2.2 and 2.25, and H to O within 1.3.", "film's_making": "The film is modelled by 7 cubic, periodic and stoichiometric cells of 174 atoms, with no surface and no hydrogen of their own. A learned potential cooled each from a melt, at 30 K/ps from 1,900 to 700 K, at no pressure. Most compositions were cooled more slowly, but those like this one then tend to crystallise. 1 more of this film's cells was dropped for beginning to crystallise. r²SCAN relaxed the cells to zero pressure, though a cube keeps a shear stress of about 1 GPa, and aged them: it put a vacancy (neutral, and +2) or a proton at each O, or a hydride beside each metal atom, relaxed, undid that and relaxed again, and kept any form that was over 0.04 eV lower with no O–O or metal–metal bond. A wider search can still find lower ones. A sputtered or ALD film isn't made so, and its structure may differ.", "known_errors": "Against PySCF's r²SCAN with all electrons in 11 small molecules, the gradients at In, Ga and Zn were on average 10 to 12% too small with the usual potentials, and 2 to 4% with semicore ones, which free the next s and p shells. With either they were about 4% too small at O, and 3% too large at H. In four cells of amorphous InGaZnO₄, semicore potentials raised In's by 10%, Ga's by 9% and Zn's by 4%. No value here is corrected for that. In five defects' cells with the usual potentials, a cutoff of 600 eV or four k-points moved an element's in r²SCAN by under 1% on average. No larger cell was tried, and no second code has repeated a film.", "lab_check": "Against seven measured couplings of Zn, Ga and O in crystalline oxides and hydroxides, r²SCAN's median miss was 20%, which misses our bar of 15%, LAK's 20% and HSE06's 18%. r²SCAN's were 20 to 26% too small at three Ga, 43% at the one Zn, and up to 17% too large at three O. With semicore potentials, which we tried afterwards, its median miss was 18%. We found none at In or H, or in a film.", "series": "Quadrupole couplings: added H atoms in amorphous In–Zn oxide (In:Zn = 5:1)", "cell": {"name": "cell 6, site 100", "atoms_with_no_defect": "In60 Zn12 O102", "side_Å": 13.24, "film's_density_g/cm³": 6.63}, "charge": "−1", "hydrogen_is": "a hydroxyl", "atoms_within_4_Å_of_the_defect_or_described_below,_by_their_numbers_in_this_cell,_xyz_in_Å": "H 174: 0.00 0.00 0.00; O 145: -0.47 0.47 -0.74; O 154: 0.61 -0.48 1.35; Zn 60: 2.32 -0.54 -0.12; Zn 69: -0.13 2.36 -0.36; Zn 66: -1.00 -0.63 -2.22; In 13: -1.49 -0.56 1.96; O 77: 2.62 1.24 0.51; In 9: 1.36 1.09 2.59; O 100: 0.07 2.80 1.49; O 144: -0.81 -2.51 -1.77; O 85: 2.18 -1.56 -1.75; O 172: -0.77 -2.70 1.58; O 123: -2.74 1.03 1.39; In 7: 1.32 -2.56 1.83; O 103: 0.96 2.74 -1.92; O 92: -3.07 -1.70 0.71; O 157: -0.43 0.58 3.61; O 141: -2.97 -0.20 -2.16; O 106: 3.06 -1.63 1.27; O 146: -2.00 3.09 -0.53; In 55: -1.86 -3.32 -0.06; In 28: -0.29 1.69 -3.43", "about_this_form": ["A wider search in r²SCAN has since found a lower form at this site and charge.", "Its H is bonded as at charge +1, and metals nearby trap the two further electrons. Except in Ga-rich films with no In, such forms nearly always lie over their site's form at +1 in HSE06, even with the Fermi level at the conduction edge.", "The film doesn't go back once this defect is undone, so its changes include a lasting rearrangement."], "nuclei": [{"nucleus": "²H of atom 174", "is": "a hydroxyl's H", "neighbours_(and_how_many_O_each_metal_has)": "nearest O at 1.000 and 1.55 Å; its O has Zn at 1.91 Å (3 O), Zn at 1.96 Å (4 O)", "C_Q_MHz": {"r²SCAN": 0.187, "LAK": 0.183, "HSE06": 0.187}, "η": {"r²SCAN": 0.01, "LAK": 0.01, "HSE06": 0.01}}, {"nucleus": "¹⁷O of atom 145", "is": "a hydroxyl's O", "neighbours_(and_how_many_O_each_metal_has)": "Zn at 1.91 Å (3 O), Zn at 1.96 Å (4 O); H at 1.000 Å", "from_the_defect_Å": 1.0, "in_the_perfect_film": "Zn at 1.98 Å (5 O), Zn at 2.00 Å (4 O), In at 2.03 Å (4 O), In at 2.53 Å (6 O)", "moved_from_there_Å": 2.82, "in_the_perfect_film_in_r²SCAN": {"C_Q_MHz": 2.42, "η": 0.72}, "C_Q_MHz": {"r²SCAN": 5.14, "LAK": 5.02, "HSE06": 5.3}, "η": {"r²SCAN": 0.72, "LAK": 0.84, "HSE06": 0.72}}, {"nucleus": "¹¹⁵In of atom 28", "is": "a metal with a share of the trapped electrons", "neighbours": "O at 2.10, 2.17 and 2.23 Å; nearest metal Zn at 2.71 Å", "from_the_defect_Å": 3.84, "in_the_perfect_film": "O at 2.03, 2.05, 2.05 and 2.11 Å; nearest metal In at 3.05 Å", "moved_from_there_Å": 0.44, "s_electrons_gained_in_r²SCAN": 0.13, "in_the_perfect_film_in_r²SCAN": {"C_Q_MHz": 205, "η": 0.25}, "C_Q_MHz": {"r²SCAN": -328, "LAK": -339, "HSE06": -352}, "η": {"r²SCAN": 0.5, "LAK": 0.48, "HSE06": 0.49}}], "other_atoms_within_4_Å": {"columns": "the atom (and its neighbours), its distance from the defect in Å, C_Q in MHz in the perfect film in r²SCAN, the same here in r²SCAN, LAK and HSE06, and η here in r²SCAN", "rows": ["O 154 (In3Zn, was InZn3) 1.55 -1.03 1.75 1.68 1.88 0.14", "Zn 60 (4 O) 2.39 23.7 35.1 35.6 35.9 0.30", "Zn 69 (4 O) 2.39 22.7 -18.1 -18.4 -19.0 0.48", "Zn 66 (3 O, was 4 O) 2.51 11.7 14.9 14.5 14.9 0.90", "In 13 (6 O) 2.52 180 -151 -150 -159 0.51", "O 77 (In3Zn) 2.94 4.19 -3.28 -3.16 -3.37 0.81", "In 9 (6 O, was 5 O) 3.12 -206 -278 -275 -294 0.73", "O 100 (In3Zn, was In2Zn) 3.17 4.56 -1.80 -1.77 -1.89 0.83", "O 144 (InZn3) 3.18 1.45 -1.66 -1.60 -1.70 0.48", "O 85 (In2Zn2) 3.20 -2.28 -2.12 -2.03 -2.11 0.49", "O 172 (In4) 3.22 2.08 1.39 1.28 1.46 0.49", "O 123 (In3) 3.24 3.77 3.90 3.53 4.20 0.92", "In 7 (5 O) 3.41 -125 -235 -235 -250 0.41", "O 103 (In3Zn) 3.48 3.80 2.33 2.13 2.51 0.35", "O 92 (In4) 3.58 -2.08 -2.44 -2.29 -2.55 0.79", "O 157 (In4) 3.68 3.64 -1.95 -1.79 -2.08 0.93", "O 141 (In3Zn) 3.68 2.50 -1.92 -1.88 -2.04 0.79", "O 106 (In2Zn, was In3Zn) 3.69 2.48 -5.22 -4.88 -5.53 0.87", "O 146 (In3Zn) 3.72 -1.20 2.01 1.91 2.16 0.32", "In 55 (6 O) 3.80 173 -132 -130 -139 0.50"]}, "run_times": ["r²SCAN ground state, with core levels and field gradients, in VASP, 2 runs (174 to 175 atoms): 717 to 986 s each on 16 vCPUs (AMD EPYC).", "LAK ground state, with core levels and field gradients, in VASP (175 atoms): 640 s on 16 vCPUs (Intel Xeon).", "HSE06 ground state, with core levels and field gradients, in VASP (175 atoms): 2,998 s on 16 vCPUs (Intel Xeon)."]}